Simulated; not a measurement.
{"formula": "Ba7Ga4Sb9", "space_group": "Pmmn", "property": "surface energy and work function", "of": {"face": "(0 0 1)", "termination": "Sb, with Ba at 0.94 Å, Ba2Sb4 at 1.81 Å, 2 Ga at 1.91 Å and 2 Ga at 3.34 Å beneath it as cut"}, "method": {"name": "r²SCAN+rVV10 on a slab", "program": "dft", "known_error": "In our r²SCAN tests, work functions were 0.2 eV too low on average and up to 0.7 (37 faces of 16 crystals), and five elements' mean surface energies within 21% of measurement; compounds' are untested."}, "notes": ["The surface stress is rough: in our test on one face of a metal, it went from 0.8 to 1.9 N/m with the mesh and the thickness.", "The cut isn't flat, but goes round some atoms.", "The cut breaks 15.3 Ba–Sb (3.33 to 3.79 Å) and 2.0 Ba–Ga (3.57 Å) bonds per nm², for the two new faces together.", "The slab is bare and stoichiometric. A learned potential (PET-OMat) chose its cut and starting positions, from which r²SCAN+rVV10 relaxed it, with its middle held. A reconstruction may have been missed, and no other thickness was tried.", "The values leave out spin–orbit coupling."], "caution": "Some of these results are doubtful; see the notes after them.", "values": {"surface_energy_J_per_m2": 0.55, "work_function_eV": null, "tensile_surface_stress_averaged_over_directions_N_per_m": 0.0, "outer_atoms_move_out_from_slab_middle_A": {"Sb": -0.38}}, "structure": {"origin_choice": 2, "cell": {"a": 10.848, "b": 18.107, "c": 7.133}, "sites": [["Ba", "2a", 0.25, 0.25, 0.0784], ["Ba", "4e", 0.25, 0.5355, 0.0398], ["Ba", "8g", 0.0214, 0.626, 0.5427], ["Ga", "4e", 0.25, 0.1231, 0.7417], ["Ga", "4f", 0.5697, 0.25, 0.9425], ["Sb", "2a", 0.25, 0.25, 0.5452], ["Sb", "2b", 0.25, 0.75, 0.3271], ["Sb", "2b", 0.25, 0.75, 0.79], ["Sb", "4e", 0.25, 0.008, 0.52], ["Sb", "8g", 0.0402, 0.118, 0.9542]], "relaxed_in": "r²SCAN+rVV10", "starting_structure": "a calculated one from the Materials Project", "slab": {"atoms": 80, "thickness_A": 14.3, "surface_cell": {"a": 10.85, "b": 18.11, "gamma": 90.0}}}, "ground_state": {"method": "r²SCAN+rVV10", "program": "dft", "energy_above_hull_meV_per_atom": 0, "magnetic_order": "none"}, "notes_on_the_results": {"notes": ["The crystal has next to no gap, but the slab has one of 0.59 eV, and its Fermi level is taken at the middle of that. So its levels are unreliable, and aren't given as values."]}, "run_times": {"this_property": ["The learned potential PET-OMat, first guess at the structure, which DFT may not use (40 atoms): 8 s on 4 vCPUs (AMD EPYC).", "The learned potential PET-OMat, screening and relaxations of candidate slabs, 4 runs: from 92 s (at most 112 atoms, 1 face) to 6.0 min (at most 112 atoms, 11 faces) on 16 vCPUs, summing to 15 min.", "r²SCAN+rVV10 relaxation in a fixed cell, 4 runs (cell with vacuum): from 91 s (40 atoms, 24 k-points, 5 steps) to 3.1 min (80 atoms, 8 k-points, 8 steps) on 16 vCPUs (AMD EPYC), summing to 8.4 min.", "r²SCAN+rVV10 single point, 7 runs: from 28 s (40 atoms, 40 k-points, cell with vacuum) to 94 s (80 atoms, 15 k-points, cell with vacuum) on 16 vCPUs (AMD EPYC), summing to 8.0 min.", "r²SCAN+rVV10 single point with band energies (80 atoms, 15 k-points, bands at 9 k-points, cell with vacuum): 3.1 min on 16 vCPUs (AMD EPYC).", "Together these used 9.1 vCPU-hours.", "These runs were for 4 cuts of its faces together."]}}